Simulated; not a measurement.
{"title": "Si in place of Ga, by its depth in H-covered GaN(0001)-2×2 with N adatoms", "sort": "surface segregation", "process": "epitaxy on GaN from the vapour, or its doping, pretreatment or contamination", "equation": "Si (deep) + Ga (shallow) → Si (shallow) + Ga (deep)", "surface": "H-covered GaN(0001)-2×2 with N adatoms: the face that ends in Ga, with one adatom over a hollow and one rest atom in each 2×2 unit. Each dangling bond bears H.", "series": [{"series": "surface segregation, as the dopant changes (its sublattice: cation sites; crystal: GaN; face: (0001)-2×2 with N adatoms; cover: H)", "what_changes": "the dopant", "here": "Si"}, {"series": "surface segregation, as the face changes (dopant: Si; its sublattice: cation sites; crystal: GaN; cover: H)", "what_changes": "the face", "here": "(0001)-2×2 with N adatoms"}], "method": {"slab": "The slab has 10 atomic layers, and was built at the bulk's r²SCAN+rVV10 lattice constants. Its lowest two layers are held, as is the underside's ending of H on three dangling bonds in four and BF₃ on the fourth. The top's reconstruction and cover were chosen, and weren't tested against others. The dopant was relaxed from the lattice's sites, and from those with four neighbours in the lattice also with one bond stretched. No other form, such as an interstitial, was searched for. For this record DFT relaxed all but the 45 held atoms of the slab's 150 (Ga₅₉B₃SiN₆₃H₁₅F₉), in a periodic cell of 11.01 by 11.01 Å at 120° (1.05 nm²) that is 27.5 Å high.", "dft": "Plane-wave PAW DFT in our DFT code, with a cutoff of 570 eV (around which the plane waves fade out), a 2×2 mesh of k-points shifted from Γ by 0.5 and 0.5 of a step, Gaussian smearing of 0.02 eV and a dipole correction. Structures were converged on r²SCAN+rVV10's own forces, to 0.03 eV/Å unless a doubt says otherwise, by our optimiser, in which a learned potential only chooses the next point. Each energy is then a single point with a search for lower electronic states, magnetic ones included. The values in HSE06-D3(BJ), rev-vdW-DF2 and RPBE are such single points on r²SCAN+rVV10's structures, and not those methods' own minima or saddles. RPBE has no dispersion term, so can put a state that dispersion binds, as it does a large adsorbed molecule, far too high.", "search": "Each slab was relaxed by DFT from the built lattice, with no search for rebuilt forms, so a lower form may exist.", "warnings": "The optimiser's points go through the program's interface for dynamics, which can warn of a trajectory's energy whenever the search jumps to an unrelated structure. A real change of electronic state at a given structure shows against its single point, and is then listed as a doubt."}, "known_errors": ["This sort of step missed our check against measurements. Against 6 measured segregation enthalpies on Si(001) and Ge(001), r²SCAN+rVV10 was off by 0.29 eV on average (53% of their mean size), and too low in 4. On the same structures the error was 0.30 eV (53%) in HSE06-D3(BJ), 0.26 eV (47%) in rev-vdW-DF2, 0.28 eV (51%) in RPBE. Of 9 differences over 0.3 eV between those cases, r²SCAN+rVV10 had the right sign in 8, and was off by 0.39 eV (72%) on average. The references are all one laboratory's, from growth that may not have reached equilibrium, and no compound was checked.", "On our structures, mostly of non-metals, VASP's single points repeated 133 of r²SCAN+rVV10's barriers to 0.008 eV on average (1% of their mean size), and 159 reaction energies to 0.012 eV (1%). A finer k-mesh moved such values by under 0.01 eV on average (under 1%), and by 0.17 eV at most.", "Segregation energies can depend more on the k-mesh than that average, where the dopant gives a carrier. A dopant can also give its carrier to the surface's own states, and its energy then needn't have levelled off by the deep reference's layer.", "Energies are electronic ones, extrapolated to no smearing, with no zero-point, thermal or entropy terms and no spin–orbit coupling. They hold for this slab and coverage, and the slab's size wasn't varied for this case."], "doubts": ["This thin slab has an unscreened field from the crystal's polarisation, which a thick film lacks. It shifts a charged dopant's energy with depth, so these values aren't a thick film's."], "values": [{"quantity": "segregation energy to the top atomic layer (a covered site)", "definition": "The neutral slab's energy with the Si atom there, less that with it in the fifth atomic layer, so it's negative where the shallower site is favoured. There is one Si atom to 105 Å² of the face, so neither state is the dilute bulk's. Where a layer has several such sites, the lowest counts. In a covered site the Si atom starts bonded to that site's H.", "eV": {"r²SCAN+rVV10": -0.36, "HSE06-D3(BJ)": -0.43, "rev-vdW-DF2": -0.29, "RPBE": -0.28}, "agreement": "The slab's 3 methods with dispersion agree on the sign, and span 0.14 eV, or 39% of r²SCAN+rVV10's value. RPBE, without dispersion, has the same sign as r²SCAN+rVV10."}, {"quantity": "segregation energy to the top atomic layer (a site that bears an adatom)", "definition": "As for the value before, at this site.", "eV": {"r²SCAN+rVV10": 0.37, "HSE06-D3(BJ)": 0.35, "rev-vdW-DF2": 0.38, "RPBE": 0.38}, "agreement": "The slab's 3 methods with dispersion agree on the sign, and span 0.03 eV, or 8% of r²SCAN+rVV10's value. RPBE, without dispersion, has the same sign as r²SCAN+rVV10."}, {"quantity": "segregation energy to the third atomic layer", "definition": "As for the value before, at this site.", "eV": {"r²SCAN+rVV10": -0.34, "HSE06-D3(BJ)": -0.38, "rev-vdW-DF2": -0.31, "RPBE": -0.28}, "agreement": "The slab's 3 methods with dispersion agree on the sign, and span 0.07 eV, or 21% of r²SCAN+rVV10's value. RPBE, without dispersion, has the same sign as r²SCAN+rVV10."}], "notes": ["In HSE06-D3(BJ) the total moment of 4 of the states doesn't fit the number of electrons, since levels are partly filled over the k-points. A state with a gap may lie lower in that method."], "states": {"about": "All of these are r²SCAN+rVV10's, unless a key names another method. An atom's number is its place in the cell, and a bonded neighbour is any atom within about 1.3 times the sum of the covalent radii, which at a saddle can be a mere contact. A slab's gap and edges are those of the whole thin slab at its k-points, surface states and underside included, so they aren't the material's own. Those points omit Γ, so they can overstate even the slab's gap, and serve only to compare states. The dipole is the whole cell's, and is positive where its positive end is on top.", "each": [{"state": "Si in the top atomic layer (a covered site)", "formula": "Ga₅₉B₃SiN₆₃H₁₅F₉", "forms_relaxed_by_dft": 1, "bonded_neighbours_Å": {"Si3": "H150 1.50, N17 1.75, N15 1.75, N13 1.75"}, "bader_charges_e": {"Si3": 3.09}, "gap_eV": {"r²SCAN+rVV10": 0.0, "HSE06-D3(BJ)": 0.0}, "dipole_e_Å": 1.6, "positions_Å": "Si3 0.92 1.59 18.81; N13 1.75 0.14 18.28; N15 -0.75 1.59 18.28; N17 1.75 3.04 18.28; H150 0.92 1.59 20.30"}, {"state": "Si in the top atomic layer (a site that bears an adatom)", "formula": "Ga₅₉B₃SiN₆₃H₁₅F₉", "forms_relaxed_by_dft": 2, "bonded_neighbours_Å": {"Si6": "N20 1.77, N17 1.77, N143 1.84, N16 1.84"}, "bader_charges_e": {"Si6": 3.04}, "gap_eV": {"r²SCAN+rVV10": 0.0, "HSE06-D3(BJ)": 0.0}, "dipole_e_Å": 1.55, "positions_Å": "Si6 3.57 3.35 18.96; N16 4.49 1.76 18.80; N17 1.96 3.13 18.24; N20 4.56 4.63 18.24; N143 2.89 4.53 20.19"}, {"state": "Si in the third atomic layer", "formula": "Ga₅₉B₃SiN₆₃H₁₅F₉", "forms_relaxed_by_dft": 4, "bonded_neighbours_Å": {"Si29": "N17 1.73, N39 1.78, N42 1.78, N43 1.78"}, "bader_charges_e": {"Si29": 3.15}, "gap_eV": {"r²SCAN+rVV10": 0.0, "HSE06-D3(BJ)": 0.0}, "dipole_e_Å": 1.45, "positions_Å": "N17 1.82 3.16 18.07; Si29 1.83 3.17 16.34; N39 0.99 1.72 15.74; N42 3.53 3.16 15.80; N43 0.97 4.63 15.80"}, {"state": "Si in the fifth atomic layer", "formula": "Ga₅₉B₃SiN₆₃H₁₅F₉", "forms_relaxed_by_dft": 4, "bonded_neighbours_Å": {"Si51": "N39 1.75, N61 1.78, N63 1.78, N65 1.78"}, "bader_charges_e": {"Si51": 3.14}, "gap_eV": {"r²SCAN+rVV10": 0.0, "HSE06-D3(BJ)": 0.0}, "dipole_e_Å": 1.28, "positions_Å": "N39 0.92 1.59 15.54; Si51 0.92 1.59 13.79; N61 1.76 0.13 13.21; N63 -0.77 1.59 13.21; N65 1.76 3.05 13.21"}]}, "run_times": ["r²SCAN+rVV10 relaxation in our DFT code, with the learned potential PET-MAD choosing the steps, 11 runs (150 atoms): 553 to 1,482 s each on 16 vCPUs (AMD EPYC, Intel Xeon).", "r²SCAN+rVV10 single point in our DFT code, with a search for lower electronic states, 11 runs (150 atoms): 239 to 396 s each on 16 vCPUs (AMD EPYC).", "rev-vdW-DF2 single point in our DFT code, with a search for lower electronic states, 4 runs (150 atoms): 224 to 267 s each on 16 vCPUs (AMD EPYC).", "RPBE single point in our DFT code, with a search for lower electronic states, 4 runs (150 atoms): 138 to 228 s each on 16 vCPUs (AMD EPYC, Intel Xeon).", "HSE06-D3(BJ) single point in our DFT code, with a search for lower electronic states, 3 runs (150 atoms): 30 to 32 s each on one H100.", "HSE06-D3(BJ) single point in our DFT code, with a search for lower electronic states (150 atoms): 32 s on one H200."]}